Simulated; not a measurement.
{"property": "capture of carriers at a defect's level", "host": "zinc-blende GaAs", "formula": "GaAs", "space_group": "F-43m", "defect": "O on a site of As next to Si on a site of As", "symbol": "O_As–Si_As", "level": "(-1/-2)", "series": ["Capture at the levels of O_As–Si_As in zinc-blende GaAs", "Capture at the (-1/-2) level of O_As in zinc-blende GaAs, alone and with a neighbouring defect", "Capture at the (-1/-2) level of Si_As in zinc-blende GaAs, alone and with a neighbouring defect"], "method": "Every value is calculated by DFT, and not measured, in our plane-wave PAW DFT code. Each is under its method's name: the screened hybrid HSE06; DD-r²SCAN, which is r²SCAN with a share of 1/ε∞ = 0.086 of unscreened exact exchange; the middle-range hybrid HISS; or plain r²SCAN, whose gap is too narrow. The cell has 216 sites, on r²SCAN's lattice, with one mean-value k-point and smooth cutoffs centred on 510 eV (HSE06 and HISS) and 540 eV (DD-r²SCAN and r²SCAN). The defect's runs and the band edges take large frozen cores for As. Each charge's start came from a search of many sites, shapes and spins in r²SCAN and HSE06, on an earlier build. HSE06 relaxed those starts. To find two states that a downhill path joins, one charge's structure is then given the other charge and relaxed. Each method relaxed both states at those spins, and followed each along the line through the minima, with closed shells kept unpolarised. Lower electronic states were searched for at both minima's structures, and not at the other points. The points take a looser SCF tolerance than the default, which moved a test's energy by under 0.2 meV. Where the carrier leaves its orbital on the defect, the difference of the two curves is extended as a straight line. Levels have Kumagai and Oba's correction (Phys. Rev. B 89, 195205), and count from that method's own band edges. The ions beyond the cell are added, as a second vibration that a point charge displaces, to the relaxation energies, Huang–Rhys factors, light, barriers and cross-sections. Cross-sections follow Alkauskas, Yan and Van de Walle (Phys. Rev. B 90, 075202), on each method's anharmonic curves. All take HSE06's electron–phonon coupling with the bands within 26 meV of the edge, uncorrected for the cell's charge, and a point charge's Sommerfeld factor at HSE06's harmonic mean mass. That analysis is by our own code. There is no spin–orbit coupling, dispersion term, vibrational entropy or narrowing of the gap by vibrations.", "lab_check": {"result": "This kind missed most of the marks that were set before it was compared with measurements. Only its levels passed. The figures are HSE06's, mostly for Si, Ge and GaN, and no gate oxide or silicon nitride was checked.", "levels": "Passed in HSE06 and DD-r²SCAN, and missed in the other two. 55 of 57 were found, and missed by 0.13 eV on average (10% of the gap), and by up to 0.67. DD-r²SCAN's missed by 0.13, HISS's by 0.18 and r²SCAN's by 0.28. Differences within a host missed by 0.14 eV, which is 90% of their mean size, though those over 0.2 eV had the right sign in 93% of pairs. The only three in oxides (Ga₂O₃ and ZnO) were all about 0.4 eV too shallow (34 to 71% of their depth). HSE06's gaps of GaN and AlN are 8% too narrow, and the other hybrids' 5 to 16% too wide. Oxides' gaps may be further off.", "relaxation_energies": "Missed. 20 were too large by 0.17 eV on average (53% of the measured mean), as an offset and not a factor, and the other hybrids' were larger still. In GaN about 0.07 eV of that comes from how the measured ones are defined. Changes within a host were good to 28%, and those over 0.1 eV had the right sign in 96% of pairs. Ten phonon energies were 37% too low, largely as they leave out the ions beyond the cell.", "light": "Missed. All 16 energies were too low, by 0.45 eV on average (17%; DD-r²SCAN's missed by 12% and HISS's by 11%) and by up to 1.3 in ZnO, though changes over 0.2 eV within a host all had the right sign. Ten widths in GaN were within 11% on average, but their order was unreliable.", "cross_sections": "Missed badly. 30 of 44 got a value. The 16 that release under three times their relaxation energy were off by a median factor of 10, and by up to 10⁵. The other 14 were off by a median factor of about 6,000, and by up to 10¹⁰ or more, nearly all too low, as were all 7 at attractive centres.", "barriers": "Missed. The cross-sections' own had a value for only 11, which missed by 0.02 eV on average, or as much as their size. Of the 16 classical barriers on the curves, 8 were under 0.1 eV, and the rest were 0.12 to 2.3 eV. So a high barrier or a small cross-section here doesn't show that the real capture is slow."}, "known_error": "A random sample, of 69 levels of 25 defects, was repeated in HSE06 in a cell about twice as large, at one k-point. In gaps over 2 eV the levels moved by 0.3% of the gap on average, the relaxation energies by 1.5% of their mean and the barriers by 5% of theirs. In narrower gaps those were 1.3%, 7% and 27%, the last mostly in a few cases. Cross-sections typically moved under twofold, but at worst by over 10⁵ (in Ge). By the later, fuller set of those repeats, about one in nine distances between the minima, and one in seven Huang–Rhys factors, moved by 10% or more. Searching 26 crossings in all coordinates changed their barriers by about 20% of their mean, and lowered 5 by over 0.1 eV. In a small cell, VASP's HSE06 repeated 172 sums of the two relaxation energies to 0.3% of their mean in the wider gaps, and to 0.5% in the narrower. In one more it ended in another electronic state, and was 55% higher. A barrier that rests on an extended curve is rough. Searching 61 defects again, with three times the random moves, found a lower state at 7 of their 183 stable charges (4%).", "definitions": "Q is the mass-weighted distance along the straight line from the higher charge's minimum (x = 0) to the lower's (x = 1). A charge's relaxation energy is its energy at the other's structure above its own minimum. Its phonon energy is from the cell's curvature along Q about that minimum, and its Huang–Rhys factor counts the phonons in its relaxation. A barrier on the curves is the least classical energy at which the two states meet, with the carrier at its band's edge. Tunnelling or a crossing off the line can make a real activation energy far lower, and a repulsive centre's field adds to it. Marcus's is (released − λ)²/4λ, for the mean relaxation energy λ, where the two are within twofold. A capture is inverted if it releases more than the final charge's relaxation energy. Light's energies are vertical ones, between the level and that band's edge. They're given where they lie in the gap and both charges keep the carrier on the defect, and don't show that it glows. A width is at half height, for a Gaussian. It takes one vibration along the line for all those in the cell, and so is narrower than they would give wherever soft and stiff ones both take part. A cross-section is for direct capture by many phonons alone, into one final structure, and is the coefficient over √(3kT/m), with the density-of-states mass. It leaves out capture through excited or hydrogen-like states, other vibrations, Auger capture and light, so a real one can be far larger. The carrier is taken to be in its band, though many oxides trap holes by themselves. A host's atom between the sites, with an empty site beside it, has sometimes just swung aside by about 1 Å, with its bonds whole. A small v is a vacancy.", "notes_with_values_in_HSE06_unless_they_name_another_method": ["Some of these results are doubtful; see the notes after them."], "band_gap_eV": {"HSE06": 1.35, "DD-r²SCAN": 1.35, "HISS": 1.72, "r²SCAN": 0.96}, "level_above_valence_band_eV": {"HSE06": 1.02, "DD-r²SCAN": 1.0, "HISS": 1.23, "r²SCAN": 0.81}, "distance_between_the_minima_u½Å": {"HSE06": 10.7, "DD-r²SCAN": 10.83, "HISS": 10.86, "r²SCAN": 10.85}, "longest_move_of_an_atom_Å": {"HSE06": 1.06, "DD-r²SCAN": 1.1, "HISS": 1.12, "r²SCAN": 1.08}, "part_of_each_relaxation_energy_from_ions_beyond_the_cell_eV": 0.01, "states": [{"charge": -1, "net_spin_μB": 1, "structure_in_HSE06": "One O lies 0.52 Å from a 4-fold site of As, with 3 Ga at 1.99 to 2.00 Å. One Si lies on a 4-fold site of As, with 4 Ga at 2.37 to 2.39 Å. Those two atoms are 4.41 Å apart.", "relaxation_is_a_rough_one_from_an_extended_curve_in": "HSE06, DD-r²SCAN, HISS and r²SCAN", "relaxation_energy_eV": {"HSE06": 0.81, "DD-r²SCAN": 0.83, "HISS": 0.97, "r²SCAN": 0.74}, "phonon_energy_meV": {"HSE06": 14, "DD-r²SCAN": 15, "HISS": 16, "r²SCAN": 14}, "Huang_Rhys_factor": {"HSE06": 56.0, "DD-r²SCAN": 56.0, "HISS": 61.0, "r²SCAN": 51.0}}, {"charge": -2, "net_spin_μB": 0, "structure_in_HSE06": "One Ga lies between the sites, with 1 O at 2.03 Å, 1 Ga at 2.57 Å and 3 As at 2.63 to 3.27 Å. One O lies 0.81 Å from a 4-fold site of As, with 3 Ga at 1.93 to 2.03 Å. One Si lies on a 4-fold site of As, with 4 Ga at 2.38 to 2.44 Å. A 4-fold site of Ga is empty, 1.29 Å from the Ga, 2.66 Å from the O and 5.94 Å from the Si.", "relaxation_is_a_rough_one_from_an_extended_curve_in": "HSE06 and r²SCAN", "relaxation_energy_eV": {"HSE06": 0.69, "DD-r²SCAN": 0.68, "HISS": 0.78, "r²SCAN": 0.62}, "phonon_energy_meV": {"HSE06": 20, "DD-r²SCAN": 20, "HISS": 21, "r²SCAN": 20}, "Huang_Rhys_factor": {"HSE06": 34.0, "DD-r²SCAN": 34.0, "HISS": 38.0, "r²SCAN": 31.0}}], "electron_capture": {"reaction": "O_As–Si_As(-1) + e⁻ → O_As–Si_As(-2)", "centre": "repulsive", "energy_released_eV": {"HSE06": 0.33, "DD-r²SCAN": 0.34, "HISS": 0.49, "r²SCAN": 0.15}, "barrier_on_the_curves_eV": {"HSE06": 0.25, "DD-r²SCAN": 0.25, "HISS": 0.22, "r²SCAN": 0.33}, "Marcus's_barrier_eV": {"HSE06": 0.06, "DD-r²SCAN": 0.06, "HISS": 0.04, "r²SCAN": 0.1}, "no_cross_section": "No usable electron–phonon coupling was obtained."}, "hole_capture": {"reaction": "O_As–Si_As(-2) + h⁺ → O_As–Si_As(-1)", "centre": "attractive", "energy_released_eV": {"HSE06": 1.02, "DD-r²SCAN": 1.0, "HISS": 1.23, "r²SCAN": 0.81}, "barrier_rests_on_an_extended_curve_in": "HSE06, DD-r²SCAN, HISS and r²SCAN", "barrier_on_the_curves_eV": {"HSE06": 0.07, "DD-r²SCAN": "0.0 to 0.1, by where the extension begins", "HISS": 0.09, "r²SCAN": 0.01}, "Marcus's_barrier_eV": {"HSE06": 0.02, "DD-r²SCAN": 0.02, "HISS": 0.04, "r²SCAN": 0.01}, "no_cross_section": "No usable electron–phonon coupling was obtained."}, "agreement_between_methods": {"the_level_lies": {"in the gap's upper half": "HSE06, DD-r²SCAN, HISS and r²SCAN"}, "the_lower_barrier_on_the_curves_is": {"the hole's": "HSE06, HISS and r²SCAN"}, "the_electron's_capture_is": {"not inverted": "HSE06, DD-r²SCAN, HISS and r²SCAN"}, "the_hole's_capture_is": {"inverted": "HSE06, DD-r²SCAN, HISS and r²SCAN"}, "range_of_λ_among_the_hybrids_as_percent_of_its_mean": 15}, "atoms_in_HSE06": {"orbital_that_takes_the_carrier": "By Löwdin's projections at x = 0.44 and one k-point, which can make like atoms differ, it has 23% on Ga5 (mostly p), 15% on Ga3 (mostly p) and 7% on O1 (mostly s), and 13% on the half of the atoms that is furthest from the defect.", "bonds_and_near_distances_that_change_most_Å_from_-1_to_-2": ["Ga5–Ga3 3.880 → 2.569", "As1–Ga3 2.482 → 3.275", "Ga3–As2 2.514 → 2.628", "As3–Ga3 2.520 → 2.629", "Ga2–O1 1.999 → 1.927", "Ga5–Si1 2.371 → 2.440"], "columns": "atom | place at x = 0, in Å from the defect's middle | move to x = 1, in Å | moments at x = 0 and 1, in μB | Bader charges likewise", "nearest_atoms": ["O1 | -1.55 -1.56 0.16 | -0.01 0.01 0.37 | 0.05 0.00 | -1.33 -1.33", "Si1 | 1.55 1.56 -0.16 | -0.15 -0.15 -0.11 | 0.04 0.00 | -0.26 -0.28", "Ga1 | -0.11 -2.54 1.13 | -0.01 -0.03 0.19 | 0.04 0.00 | 1.06 1.10", "Ga2 | -2.53 -0.11 1.13 | -0.04 -0.01 0.19 | 0.06 0.00 | 1.05 1.10", "Ga3 | -2.52 -2.52 -1.31 | 0.74 0.74 -0.17 | 0.07 0.00 | 1.04 0.79", "Ga4 | 0.18 2.93 1.20 | -0.01 -0.06 -0.04 | 0.00 0.00 | 0.64 0.63", "Ga5 | 0.22 0.22 -1.59 | -0.19 -0.19 -0.14 | 0.23 0.00 | 0.48 0.47", "Ga6 | 2.92 0.18 1.20 | -0.06 -0.01 -0.04 | 0.00 0.00 | 0.64 0.63", "Ga7 | 2.92 2.92 -1.56 | -0.08 -0.08 0.00 | 0.02 0.00 | 0.64 0.63", "As1 | -4.07 -4.07 -0.15 | 0.13 0.14 -0.14 | 0.01 0.00 | -0.82 -0.72", "As2 | -1.27 -4.01 -2.91 | 0.00 0.07 0.02 | 0.02 0.00 | -0.81 -0.80", "As3 | -4.01 -1.27 -2.91 | 0.07 0.00 0.02 | 0.02 0.00 | -0.82 -0.80"]}, "curves_in_HSE06": {"columns": "x | Q in u½Å | the cell's energy in eV above its own minimum, of O_As–Si_As(-1) | of O_As–Si_As(-2). Brackets mark a point that the curve leaves out, as one charge's electrons are changing their state there or before it, and a dash one that wasn't obtained.", "points": ["-0.70 | -7.55 | 2.645 | (3.438)", "-0.55 | -5.90 | 1.437 | (2.213)", "-0.39 | -4.19 | 0.635 | (1.393)", "-0.25 | -2.71 | 0.235 | (0.971)", "0.00 | 0.00 | 0.000 | (0.667)", "0.11 | 1.19 | 0.028 | 0.643", "0.22 | 2.38 | 0.096 | 0.638", "0.33 | 3.57 | 0.179 | 0.620", "0.44 | 4.76 | 0.263 | 0.565", "0.56 | 5.95 | 0.344 | 0.465", "0.67 | 7.14 | 0.428 | 0.328", "0.78 | 8.33 | 0.524 | 0.178", "0.89 | 9.52 | 0.635 | 0.054", "1.00 | 10.70 | (0.739) | 0.000", "1.19 | 12.71 | (1.045) | 0.240", "1.29 | 13.77 | (1.456) | 0.643", "1.40 | 14.94 | (2.276) | 1.458", "1.49 | 16.00 | (3.495) | 2.675"]}, "repeats": {"HSE06_in_64_sites_at_one_k_point": {"note": "A relaxation energy is a rough one, from an extended curve.", "level_above_valence_band_eV": 1.1, "distance_u½Å": 10.51, "relaxation_energies_eV": [0.87, 0.59], "barriers_eV": {"electron": 0.26, "hole": "0.1 to 0.2, by where the extension begins"}}, "HSE06_in_440_sites_at_one_k_point": {"note": "A relaxation energy is a rough one, from an extended curve.", "level_above_valence_band_eV": 1.01, "distance_u½Å": 10.71, "relaxation_energies_eV": [0.82, 0.73], "barriers_eV": {"electron": 0.25, "hole": 0.05}}}, "host_crystal": {"primitive_cell_Å": ["2.8340 -2.8341 0.0000", "-2.8340 0.0000 -2.8340", "2.8340 2.8341 0.0000"], "supercell_matrix": [[3, 6, 3], [3, 0, 3], [3, 0, -3]], "nearest_image_Å": 17, "means_over_directions_in_r²SCAN": {"optical_permittivity": 11.67, "static_permittivity": 13.6, "mean_longitudinal_optical_phonon_meV": 36}, "masses_of_one_band_and_valley_in_HSE06": {"electron": {"density_of_states": 0.061, "harmonic_mean": 0.061}, "hole": {"density_of_states": 0.58, "harmonic_mean": 0.13}}}, "notes_on_the_results": {"notes_with_values_in_HSE06_unless_they_name_another_method": ["This O_As–Si_As(-1) lies 0.06 eV above the lowest that was found at that charge, though at one k-point that may only reflect how it's turned. The level between the two charges' lowest states is at 1.08 eV from the valence band's edge.", "O_As–Si_As(-1) is never the lowest charge (a negative U), by at least 0.14 eV: 0 and -2 are equal at 1.22 eV from the valence band's edge.", "In the search for starts this pair at -2 lay above its separated parts at every Fermi level, so there it isn't bound, and would last only while they can't move.", "In HSE06, DD-r²SCAN, HISS and r²SCAN an atom moves by over 0.6 Å, so one straight vibration describes the change only roughly.", "In DD-r²SCAN the range of the hole's barrier includes an extension from a point at which two orbitals seem to mix, which tends to be too high.", "In DD-r²SCAN the curves leave out one or more points at or between the minima, from where the energy or slope breaks from their trend, so barriers beyond that are less sure.", "In this host bonds that should be equal can come out slightly unequal. "]}, "run_times": ["HSE06 relaxation and search for lower electronic states in our DFT code, 3 runs (216 atoms): 51 to 87 s each on one H100.", "HSE06 in our DFT code: both charges' relaxations, the points of both curves, and the searches for lower electronic states, 3 runs (64 to 440 atoms): 130 to 2,566 s each on one H100.", "HSE06 relaxation of the perfect supercell, and band edges in the primitive cell, in our DFT code, 3 runs (64 to 440 atoms): 10 to 42 s each on one H100.", "HSE06 electron–phonon couplings with the band edges in our DFT code (216 atoms): 535 s on one H100.", "DD-r²SCAN in our DFT code: both charges' relaxations, the points of both curves, and the searches for lower electronic states (216 atoms): 904 s on one H100.", "DD-r²SCAN relaxation of the perfect supercell, and band edges in the primitive cell, in our DFT code (216 atoms): 33 s on one H100.", "HISS in our DFT code: both charges' relaxations, the points of both curves, and the searches for lower electronic states (216 atoms): 735 s on one H100.", "HISS relaxation of the perfect supercell, and band edges in the primitive cell, in our DFT code (216 atoms): 32 s on one H100.", "r²SCAN in our DFT code: both charges' relaxations, the points of both curves, and the searches for lower electronic states (216 atoms): 4,881 s on 32 vCPUs (AMD EPYC 9755).", "r²SCAN relaxation of the perfect supercell, and band edges in the primitive cell, in our DFT code (216 atoms): 182 s on 32 vCPUs (Intel Xeon)."]}